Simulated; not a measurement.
{"formula": "Y2HfP3", "space_group": "I4/mmm", "property": "Bader charges", "method": {"name": "r²SCAN, with Bader's analysis of the density", "program": "our DFT code", "known_error": "In our tests on over 100 crystals, our DFT code's and VASP's mean charges of an element differed by 0.01 e in the median, and by about 0.3 e at most, in perchlorates, where our DFT code's match a calculation with all the electrons."}, "notes": ["Sites are numbered by element in the order of the structure's list, and are given only where an element's atoms differ by 0.05 e or more.", "A Bader charge is not an oxidation state: in a salt it's usually smaller, and in an alloy it also counts how the atoms share the space.", "Our own script averages the atoms' charges, and gives any maximum of the density on a bond between two like atoms of a non-metal or metalloid to those atoms.", "Electrons between the atoms, as in an electride, count as an atom's unless the density has a maximum there.", "The values leave out spin–orbit coupling."], "values": {"mean_charges_e": {"Y": 1.79, "Hf": 1.91, "P": -1.83}, "charges_of_unlike_sites_e": {"P1": -1.79, "P2": -1.85}, "mean_basin_volumes_Å3": {"Y": 14.4, "Hf": 14.4, "P": 27.5}}, "structure": {"cell": {"a": 3.904, "c": 16.479}, "sites": [["Y", "4e", 0, 0, 0.3331], ["Hf", "2a", 0, 0, 0], ["P", "2b", 0, 0, 0.5], ["P", "4e", 0, 0, 0.1603]], "relaxed_in": "r²SCAN", "starting_structure": "a calculated one from the Alexandria database"}, "ground_state": {"method": "r²SCAN", "program": "our DFT code", "energy_above_hull_meV_per_atom": 55, "magnetic_order": "none"}, "run_times": {"this_property": ["Our DFT code, r²SCAN single point with Bader charges (6 atoms, 675 k-points): 12 s on 4 vCPUs (Intel Xeon)."]}}